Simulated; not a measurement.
{"material": "Hg₀.₂₅Mg₀.₇₅S₀.₀₆₂₅Se₀.₉₃₇₅/In₀.₅Al₀.₄₃₇₅Ga₀.₀₆₂₅P₀.₈₁₂₅Sb₀.₁₈₇₅ on Zn₀.₁₈₇₅Mg₀.₈₁₂₅Se(110)", "family": "junctions between semiconductors of different families", "design": {"substrate": "Zn0.1875Mg0.8125Se", "face": "110", "first": "Hg0.25Mg0.75S0.0625Se0.9375", "second": "In0.5Al0.4375Ga0.0625P0.8125Sb0.1875"}, "junction": "Hg₀.₂₅Mg₀.₇₅S₀.₀₆₂₅Se₀.₉₃₇₅/In₀.₅Al₀.₄₃₇₅Ga₀.₀₆₂₅P₀.₈₁₂₅Sb₀.₁₈₇₅ on Zn₀.₁₈₇₅Mg₀.₈₁₂₅Se(110)", "substrate": "Zn0.1875Mg0.8125Se", "face": "110", "method": "VASP. Each layer is strained to the substrate's lattice and relaxed in r²SCAN+rVV10. Its band edges are HSE06's, plus the shift that spin–orbit coupling gives the valence edge in r²SCAN. A superlattice of the two, relaxed in r²SCAN, lines them up. An alloy's conduction edge is the centre of its lowest unfolded valley. Its valence edge comes from the centre of its cell's three top levels, split again by the standard three-band formula, with its parents' calculated splitting under this strain and the cell's own strength of spin–orbit coupling.", "check_against_measurements": {"summary": "Against 14 measured junctions between families, the barrier for holes missed by 0.38 eV on average and by up to 0.75. Ten have germanium or its tin alloy as one side, six of them from one laboratory, and all ten steps came out too large in size. Only two join a III–V to a II–VI, and both came out about 0.2 eV too small. The other two, with silicon and copper chloride, came out 0.6 eV too small, and silicon-rich layers were left out of these rules after that was seen. Ten were measured on (001), where the offset depends on the interface's make-up, and all were calculated on (110). Barriers for electrons missed by 0.34 on average, their changes were no better than predicting none, and the gaps weren't scored.", "properties": {"barrier for holes": {"bar": "missed, with values 0.38 eV off on average against a bar of 0.34, though its error in a change is 0.17 where predicting no change has 0.49", "least_change_taken_as_resolved": "0.65 eV"}}, "failed": {"barrier for electrons": "an error in a change of 0.34 eV, against a bar of 0.17 and 0.33 for predicting no change"}}, "limits": "The atoms are at rest and the interfaces abrupt. Each layer is taken as coherent and uniform, whether or not it could be grown so. This method's gaps are mostly too small, by up to about 0.3 eV in cubic III–V compounds, 0.5 in cubic II–VI ones and 0.9 in ZnO, so it can close a narrow gap that is really open. Real interfaces between families mix and dope each other, which is left out. Against the centre of the top levels in cells of 256 atoms, in r²SCAN without spin–orbit coupling, an alloy's valence edge was mostly within 0.04 eV, but up to 0.12 too low in alloys of very unlike anions, whose highest, partly localised level lay up to 0.18 above it. The small cell also mixes the valleys, so the conduction edge can lie 0.3 eV above the cell's lowest level, and is then uncertain by about 0.1.", "definition": "A barrier is the step in energy that a carrier meets in passing from the first layer into the second, as the mean of the superlattice's two interfaces. For electrons it is the second layer's conduction edge less the first's, and for holes the first layer's valence edge less the second's.", "barriers_eV": {"HSE06": {"electrons": 0.419, "holes": -1.049}, "HSE06 with spin–orbit coupling": {"electrons": 0.419, "holes": -1.029}}, "alignment_as_calculated": "of type II, with electrons in the first layer and holes in the second, whose edges lie 1.18 eV apart, though its smaller barrier is near enough to zero for the method's error to change the type", "first_layer": {"material": "Hg0.25Mg0.75S0.0625Se0.9375", "cell": "one special quasirandom structure of 32 atoms", "unstrained_a_by_Vegards_law_A": 5.974, "mean_strain_in_plane_percent": -1.57, "strain_along_growth_axis_percent": 1.4, "mean_tensile_stress_in_plane_GPa": -1.2, "mean_bond_lengths_A": {"Hg–S": 2.582, "Hg–Se": 2.657, "Mg–S": 2.454, "Mg–Se": 2.554}, "band_gap_eV": {"HSE06": 2.28, "HSE06 with spin–orbit coupling": 2.206}, "HSE06_valleys_above_conduction_edge_eV": {"Γ": [0.0], "X": [1.61, 1.59, 1.52], "L": [1.94, 1.95, 1.73, 1.59], "Δ": [1.76, 1.75, 1.67]}, "splitting_of_top_two_valence_bands_from_its_parents_under_this_strain_eV": 0.081, "small_cells_own_highest_level_above_the_valence_edge_eV": 0.094, "structure_before_relaxing": {"cell_A": [[8.316, 0.0, 0.0], [0.0, 11.76, 0.0], [0.0, 0.0, 8.529]], "symbols": ["Hg", "Se", "Mg", "Se", "Mg", "S", "Mg", "Se", "Hg", "Se", "Hg", "Se", "Mg", "Se", "Mg", "Se", "Hg", "Se", "Mg", "Se", "Mg", "Se", "Mg", "Se", "Mg", "Se", "Mg", "Se", "Mg", "Se", "Mg", "Se"], "positions_A": [[0.0, 0.0, 1.066], [0.0, 1.47, 3.198], [2.079, 2.94, 3.198], [2.079, 4.41, 1.066], [0.0, 0.0, 5.331], [0.0, 1.47, 7.463], [2.079, 2.94, 7.463], [2.079, 4.41, 5.331], [0.0, 5.88, 1.066], [0.0, 7.35, 3.198], [2.079, 8.82, 3.198], [2.079, 10.29, 1.066], [0.0, 5.88, 5.331], [0.0, 7.35, 7.463], [2.079, 8.82, 7.463], [2.079, 10.29, 5.331], [4.158, 0.0, 1.066], [4.158, 1.47, 3.198], [6.237, 2.94, 3.198], [6.237, 4.41, 1.066], [4.158, 0.0, 5.331], [4.158, 1.47, 7.463], [6.237, 2.94, 7.463], [6.237, 4.41, 5.331], [4.158, 5.88, 1.066], [4.158, 7.35, 3.198], [6.237, 8.82, 3.198], [6.237, 10.29, 1.066], [4.158, 5.88, 5.331], [4.158, 7.35, 7.463], [6.237, 8.82, 7.463], [6.237, 10.29, 5.331]]}, "structure_after_relaxing": {"cell_A": [[8.316, 0.0, 0.0], [0.0, 11.76, 0.0], [0.0, 0.0, 8.567]], "symbols": ["Hg", "Se", "Mg", "Se", "Mg", "S", "Mg", "Se", "Hg", "Se", "Hg", "Se", "Mg", "Se", "Mg", "Se", "Hg", "Se", "Mg", "Se", "Mg", "Se", "Mg", "Se", "Mg", "Se", "Mg", "Se", "Mg", "Se", "Mg", "Se"], "positions_A": [[-0.013, 0.113, 1.0], [0.007, 1.501, 3.276], [2.078, 2.983, 3.202], [2.14, 4.334, 1.041], [-0.003, 0.082, 5.426], [-0.003, 1.538, 7.413], [2.017, 2.925, 7.477], [2.075, 4.378, 5.356], [-0.033, 5.872, 1.059], [-0.072, 7.313, 3.287], [2.105, 8.824, 3.281], [2.068, 10.229, 1.028], [-0.0, 5.847, 5.367], [-0.006, 7.362, 7.417], [2.084, 8.805, 7.483], [2.068, 10.355, 5.461], [4.18, 0.069, 1.053], [4.148, 1.498, 3.289], [6.235, 2.952, 3.239], [6.146, 4.293, 1.062], [4.164, 0.019, 5.368], [4.16, 1.534, 7.414], [6.298, 2.925, 7.481], [6.242, 4.372, 5.371], [4.159, 5.902, 1.031], [4.251, 7.253, 3.218], [6.235, 8.873, 3.253], [6.256, 10.175, 1.056], [4.159, 5.85, 5.369], [4.162, 7.322, 7.47], [6.23, 8.826, 7.453], [6.252, 10.317, 5.369]]}}, "second_layer": {"material": "In0.5Al0.4375Ga0.0625P0.8125Sb0.1875", "cell": "one special quasirandom structure of 32 atoms", "unstrained_a_by_Vegards_law_A": 5.798, "mean_strain_in_plane_percent": 1.41, "strain_along_growth_axis_percent": -1.19, "mean_tensile_stress_in_plane_GPa": 2.3, "mean_bond_lengths_A": {"Al–P": 2.412, "Al–Sb": 2.629, "Ga–P": 2.408, "Ga–Sb": 2.605, "In–P": 2.575, "In–Sb": 2.752}, "band_gap_eV": {"HSE06": 1.65, "HSE06 with spin–orbit coupling": 1.595}, "HSE06_valleys_above_conduction_edge_eV": {"Γ": [0.0], "X": [0.27, 0.26, 0.16], "Δ": [0.32, 0.3, 0.23], "L": [0.26, 0.25, 0.52, 0.5]}, "splitting_of_top_two_valence_bands_from_its_parents_under_this_strain_eV": 0.12, "small_cells_own_highest_level_above_the_valence_edge_eV": 0.09, "structure_before_relaxing": {"cell_A": [[8.316, 0.0, 0.0], [0.0, 11.76, 0.0], [0.0, 0.0, 8.131]], "symbols": ["In", "P", "In", "P", "Al", "Sb", "Al", "P", "In", "P", "In", "P", "In", "Sb", "In", "P", "Al", "P", "Ga", "Sb", "Al", "P", "Al", "P", "In", "P", "In", "P", "Al", "P", "Al", "P"], "positions_A": [[0.0, 0.0, 1.016], [0.0, 1.47, 3.049], [2.079, 2.94, 3.049], [2.079, 4.41, 1.016], [0.0, 0.0, 5.082], [0.0, 1.47, 7.114], [2.079, 2.94, 7.114], [2.079, 4.41, 5.082], [0.0, 5.88, 1.016], [0.0, 7.35, 3.049], [2.079, 8.82, 3.049], [2.079, 10.29, 1.016], [0.0, 5.88, 5.082], [0.0, 7.35, 7.114], [2.079, 8.82, 7.114], [2.079, 10.29, 5.082], [4.158, 0.0, 1.016], [4.158, 1.47, 3.049], [6.237, 2.94, 3.049], [6.237, 4.41, 1.016], [4.158, 0.0, 5.082], [4.158, 1.47, 7.114], [6.237, 2.94, 7.114], [6.237, 4.41, 5.082], [4.158, 5.88, 1.016], [4.158, 7.35, 3.049], [6.237, 8.82, 3.049], [6.237, 10.29, 1.016], [4.158, 5.88, 5.082], [4.158, 7.35, 7.114], [6.237, 8.82, 7.114], [6.237, 10.29, 5.082]]}, "structure_after_relaxing": {"cell_A": [[8.316, 0.0, 0.0], [0.0, 11.76, 0.0], [0.0, 0.0, 8.102]], "symbols": ["In", "P", "In", "P", "Al", "Sb", "Al", "P", "In", "P", "In", "P", "In", "Sb", "In", "P", "Al", "P", "Ga", "Sb", "Al", "P", "Al", "P", "In", "P", "In", "P", "Al", "P", "Al", "P"], "positions_A": [[-0.052, -0.067, 1.086], [-0.097, 1.428, 3.169], [2.136, 2.833, 3.08], [2.175, 4.306, 0.956], [-0.026, -0.09, 4.981], [0.028, 1.579, 6.975], [2.272, 3.001, 7.064], [2.238, 4.414, 5.133], [0.134, 5.812, 1.102], [0.03, 7.38, 3.085], [2.132, 8.857, 3.094], [2.217, 10.423, 1.059], [-0.027, 5.695, 5.013], [-0.087, 7.521, 7.076], [2.238, 9.006, 7.032], [2.107, 10.536, 5.005], [4.178, 0.047, 1.016], [4.247, 1.33, 3.06], [6.177, 2.732, 3.192], [6.215, 4.214, 1.05], [4.156, 0.038, 5.059], [4.128, 1.427, 7.065], [6.042, 2.865, 6.912], [6.072, 4.305, 5.017], [4.106, 5.983, 0.994], [4.139, 7.291, 3.17], [6.189, 8.818, 3.069], [6.062, 10.305, 0.947], [4.178, 5.851, 5.057], [4.249, 7.399, 6.94], [6.049, 8.986, 7.049], [6.179, 10.415, 5.12]]}}, "superlattice_before_relaxing": {"cell_A": [[8.316, 0.0, 0.0], [0.0, 11.76, 0.0], [0.0, 0.0, 33.337]], "symbols": ["Hg", "Se", "Mg", "Se", "Mg", "S", "Mg", "Se", "Hg", "Se", "Hg", "Se", "Mg", "Se", "Mg", "Se", "Hg", "Se", "Mg", "Se", "Mg", "Se", "Mg", "Se", "Mg", "Se", "Mg", "Se", "Mg", "Se", "Mg", "Se", "Hg", "Se", "Mg", "Se", "Mg", "S", "Mg", "Se", "Hg", "Se", "Hg", "Se", "Mg", "Se", "Mg", "Se", "Hg", "Se", "Mg", "Se", "Mg", "Se", "Mg", "Se", "Mg", "Se", "Mg", "Se", "Mg", "Se", "Mg", "Se", "In", "P", "In", "P", "Al", "Sb", "Al", "P", "In", "P", "In", "P", "In", "Sb", "In", "P", "Al", "P", "Ga", "Sb", "Al", "P", "Al", "P", "In", "P", "In", "P", "Al", "P", "Al", "P", "In", "P", "In", "P", "Al", "Sb", "Al", "P", "In", "P", "In", "P", "In", "Sb", "In", "P", "Al", "P", "Ga", "Sb", "Al", "P", "Al", "P", "In", "P", "In", "P", "Al", "P", "Al", "P"], "positions_A": [[8.302, 0.113, 1.0], [0.007, 1.501, 3.276], [2.078, 2.983, 3.202], [2.14, 4.334, 1.041], [8.312, 0.082, 5.426], [8.312, 1.538, 7.413], [2.017, 2.925, 7.477], [2.075, 4.378, 5.356], [8.282, 5.872, 1.059], [8.243, 7.313, 3.287], [2.105, 8.824, 3.281], [2.068, 10.229, 1.028], [8.315, 5.847, 5.367], [8.31, 7.362, 7.417], [2.084, 8.805, 7.483], [2.068, 10.355, 5.461], [4.18, 0.069, 1.053], [4.148, 1.498, 3.289], [6.235, 2.952, 3.239], [6.146, 4.293, 1.062], [4.164, 0.019, 5.368], [4.16, 1.534, 7.414], [6.298, 2.925, 7.481], [6.242, 4.372, 5.371], [4.159, 5.902, 1.031], [4.251, 7.253, 3.218], [6.235, 8.873, 3.253], [6.256, 10.175, 1.056], [4.159, 5.85, 5.369], [4.162, 7.322, 7.47], [6.23, 8.826, 7.453], [6.252, 10.317, 5.369], [8.302, 0.113, 9.566], [0.007, 1.501, 11.843], [2.078, 2.983, 11.769], [2.14, 4.334, 9.608], [8.312, 0.082, 13.992], [8.312, 1.538, 15.98], [2.017, 2.925, 16.044], [2.075, 4.378, 13.923], [8.282, 5.872, 9.625], [8.243, 7.313, 11.854], [2.105, 8.824, 11.848], [2.068, 10.229, 9.595], [8.315, 5.847, 13.934], [8.31, 7.362, 15.984], [2.084, 8.805, 16.05], [2.068, 10.355, 14.027], [4.18, 0.069, 9.62], [4.148, 1.498, 11.856], [6.235, 2.952, 11.806], [6.146, 4.293, 9.629], [4.164, 0.019, 13.934], [4.16, 1.534, 15.981], [6.298, 2.925, 16.047], [6.242, 4.372, 13.938], [4.159, 5.902, 9.598], [4.251, 7.253, 11.785], [6.235, 8.873, 11.82], [6.256, 10.175, 9.622], [4.159, 5.85, 13.936], [4.162, 7.322, 16.037], [6.23, 8.826, 16.02], [6.252, 10.317, 13.935], [8.264, 11.693, 18.22], [8.219, 1.428, 20.303], [2.136, 2.833, 20.213], [2.175, 4.306, 18.09], [8.29, 11.67, 22.115], [0.028, 1.579, 24.109], [2.272, 3.001, 24.198], [2.238, 4.414, 22.267], [0.134, 5.812, 18.235], [0.03, 7.38, 20.219], [2.132, 8.857, 20.228], [2.217, 10.423, 18.192], [8.289, 5.695, 22.146], [8.229, 7.521, 24.21], [2.238, 9.006, 24.165], [2.107, 10.536, 22.139], [4.178, 0.047, 18.149], [4.247, 1.33, 20.193], [6.177, 2.732, 20.325], [6.215, 4.214, 18.183], [4.156, 0.038, 22.193], [4.128, 1.427, 24.199], [6.042, 2.865, 24.046], [6.072, 4.305, 22.15], [4.106, 5.983, 18.128], [4.139, 7.291, 20.304], [6.189, 8.818, 20.203], [6.062, 10.305, 18.081], [4.178, 5.851, 22.191], [4.249, 7.399, 24.073], [6.049, 8.986, 24.182], [6.179, 10.415, 22.253], [8.264, 11.693, 26.322], [8.219, 1.428, 28.405], [2.136, 2.833, 28.315], [2.175, 4.306, 26.191], [8.29, 11.67, 30.217], [0.028, 1.579, 32.211], [2.272, 3.001, 32.3], [2.238, 4.414, 30.368], [0.134, 5.812, 26.337], [0.03, 7.38, 28.32], [2.132, 8.857, 28.33], [2.217, 10.423, 26.294], [8.289, 5.695, 30.248], [8.229, 7.521, 32.311], [2.238, 9.006, 32.267], [2.107, 10.536, 30.24], [4.178, 0.047, 26.251], [4.247, 1.33, 28.295], [6.177, 2.732, 28.427], [6.215, 4.214, 26.285], [4.156, 0.038, 30.295], [4.128, 1.427, 32.301], [6.042, 2.865, 32.147], [6.072, 4.305, 30.252], [4.106, 5.983, 26.23], [4.139, 7.291, 28.405], [6.189, 8.818, 28.304], [6.062, 10.305, 26.183], [4.178, 5.851, 30.293], [4.249, 7.399, 32.175], [6.049, 8.986, 32.284], [6.179, 10.415, 30.355]]}, "superlattice_after_relaxing": {"cell_A": [[8.316, 0.0, 0.0], [0.0, 11.76, 0.0], [0.0, 0.0, 33.337]], "symbols": ["Hg", "Se", "Mg", "Se", "Mg", "S", "Mg", "Se", "Hg", "Se", "Hg", "Se", "Mg", "Se", "Mg", "Se", "Hg", "Se", "Mg", "Se", "Mg", "Se", "Mg", "Se", "Mg", "Se", "Mg", "Se", "Mg", "Se", "Mg", "Se", "Hg", "Se", "Mg", "Se", "Mg", "S", "Mg", "Se", "Hg", "Se", "Hg", "Se", "Mg", "Se", "Mg", "Se", "Hg", "Se", "Mg", "Se", "Mg", "Se", "Mg", "Se", "Mg", "Se", "Mg", "Se", "Mg", "Se", "Mg", "Se", "In", "P", "In", "P", "Al", "Sb", "Al", "P", "In", "P", "In", "P", "In", "Sb", "In", "P", "Al", "P", "Ga", "Sb", "Al", "P", "Al", "P", "In", "P", "In", "P", "Al", "P", "Al", "P", "In", "P", "In", "P", "Al", "Sb", "Al", "P", "In", "P", "In", "P", "In", "Sb", "In", "P", "Al", "P", "Ga", "Sb", "Al", "P", "Al", "P", "In", "P", "In", "P", "Al", "P", "Al", "P"], "positions_A": [[8.28, 0.076, 1.016], [-0.008, 1.415, 3.375], [2.083, 2.852, 3.215], [2.205, 4.282, 1.025], [8.293, -0.031, 5.472], [8.31, 1.432, 7.445], [2.019, 2.806, 7.466], [2.077, 4.279, 5.358], [8.282, 5.884, 1.059], [8.229, 7.214, 3.388], [2.097, 8.71, 3.319], [2.162, 10.276, 1.171], [8.314, 5.735, 5.437], [8.308, 7.274, 7.465], [2.098, 8.695, 7.5], [2.062, 10.26, 5.498], [4.146, 0.343, 0.793], [4.154, 1.392, 3.282], [6.222, 2.845, 3.233], [6.088, 4.232, 1.031], [4.168, -0.1, 5.348], [4.16, 1.412, 7.412], [6.294, 2.801, 7.454], [6.24, 4.272, 5.364], [4.175, 5.974, 0.974], [4.247, 7.138, 3.246], [6.211, 8.762, 3.215], [6.096, 10.16, 1.038], [4.162, 5.742, 5.392], [4.162, 7.208, 7.495], [6.214, 8.727, 7.455], [6.245, 10.193, 5.352], [8.303, 0.009, 9.593], [-0.002, 1.426, 11.856], [2.082, 2.884, 11.802], [2.144, 4.202, 9.619], [8.325, -0.07, 13.934], [8.363, 1.319, 15.973], [2.016, 2.825, 16.092], [2.082, 4.269, 13.968], [8.297, 5.762, 9.651], [8.235, 7.185, 11.892], [2.105, 8.682, 11.81], [2.079, 10.137, 9.601], [8.324, 5.754, 13.995], [8.338, 7.386, 15.99], [2.113, 8.886, 16.12], [2.08, 10.24, 13.966], [4.184, -0.004, 9.656], [4.162, 1.418, 11.915], [6.235, 2.885, 11.762], [6.149, 4.189, 9.589], [4.164, -0.11, 13.961], [4.127, 1.285, 16.154], [6.308, 2.634, 15.867], [6.242, 4.269, 13.914], [4.154, 5.774, 9.615], [4.254, 7.115, 11.802], [6.224, 8.743, 11.805], [6.248, 10.075, 9.63], [4.158, 5.756, 13.976], [4.142, 7.317, 16.029], [6.21, 8.847, 16.096], [6.249, 10.204, 13.909], [8.293, 11.746, 18.214], [8.224, 1.52, 20.263], [2.118, 2.936, 20.229], [2.055, 4.347, 18.101], [8.296, 11.752, 22.082], [0.03, 1.678, 24.073], [2.272, 3.106, 24.197], [2.247, 4.517, 22.275], [0.089, 5.914, 18.214], [0.021, 7.49, 20.169], [2.128, 8.954, 20.2], [2.189, 10.429, 18.115], [8.291, 5.782, 22.095], [8.225, 7.613, 24.165], [2.239, 9.096, 24.168], [2.117, 10.617, 22.134], [4.181, -0.027, 18.257], [4.237, 1.425, 20.186], [6.184, 2.84, 20.302], [6.269, 4.208, 18.093], [4.157, 0.144, 22.187], [4.128, 1.535, 24.186], [6.044, 2.969, 24.046], [6.07, 4.399, 22.145], [4.075, 5.828, 18.267], [4.144, 7.375, 20.285], [6.194, 8.925, 20.216], [6.126, 10.375, 18.104], [4.183, 5.959, 22.191], [4.255, 7.498, 24.078], [6.05, 9.09, 24.186], [6.175, 10.514, 22.266], [8.264, 11.807, 26.303], [8.225, 1.511, 28.414], [2.135, 2.929, 28.309], [2.173, 4.407, 26.191], [8.285, 11.774, 30.251], [-0.005, 1.715, 32.229], [2.241, 3.109, 32.223], [2.233, 4.545, 30.33], [0.137, 5.924, 26.314], [0.036, 7.514, 28.292], [2.135, 8.996, 28.342], [2.219, 10.534, 26.291], [8.295, 5.813, 30.201], [8.219, 7.552, 32.316], [2.273, 8.942, 32.237], [2.115, 10.629, 30.32], [4.183, 0.151, 26.22], [4.249, 1.427, 28.255], [6.184, 2.824, 28.457], [6.225, 4.305, 26.304], [4.172, 0.14, 30.244], [4.158, 1.7, 32.08], [6.073, 3.099, 32.218], [6.091, 4.439, 30.256], [4.114, 6.078, 26.231], [4.133, 7.41, 28.391], [6.187, 8.929, 28.303], [6.066, 10.411, 26.181], [4.19, 5.972, 30.276], [4.295, 7.401, 32.206], [6.044, 8.998, 32.244], [6.182, 10.508, 30.38]]}, "run_times": ["r²SCAN+rVV10 relaxation of a strained layer in VASP, 2 runs (32 atoms): 1,254 to 2,922 s each on 16 vCPUs (AMD EPYC).", "r²SCAN and HSE06 levels of a strained layer in VASP, 2 runs (32 atoms): 1,163 to 2,116 s each on 16 vCPUs (AMD EPYC).", "r²SCAN levels of a strained layer, without and with spin–orbit coupling, in VASP, 2 runs (32 atoms): 497 to 575 s each on 16 vCPUs (AMD EPYC).", "r²SCAN relaxation of the superlattice in VASP (128 atoms): 3,463 s on 60 vCPUs (AMD EPYC)."]}